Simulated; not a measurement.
{"material": "amorphous Si₆₂H₂₄N₇O₇ at 2.115 g/cm³", "nominal_atomic_percent": {"H": 24.0, "N": 7.0, "O": 7.0, "Si": 62.0}, "how_its_cells_were_made": "Learned potentials (NEPs) cooled 6 melts of about 118 atoms (starting temperature 2200 to 2500 K) at 4.9 to 22 K/ps, at the stated density. Of several coolings of each, the amorphous one of lowest energy was annealed by the learned potential PET-MAD. The amorphous ones were 5 from NEP89 and 1 from the NEP fitted to PBEsol. VASP, in r²SCAN+rVV10 without spin, then relaxed each glass's atoms at 0 K. Springs hindered gas molecules from forming while it was hot, and O from bonding to C or H. The density is an input. So fast a quench leaves far more dangling bonds than a real film has, and the composition may really crystallise or unmix.", "caution": "Some of these results are doubtful; see the notes after them.", "remarks": ["The cells together hold free molecules, which a real film might lose: 1 H3N."], "cell": "Number 4 of 6. One cell's values scatter about the glass's.", "atoms_in_the_cell": {"H": 28, "N": 8, "O": 8, "Si": 72}, "structure": {"method": "A learned potential's quench, last relaxed in r²SCAN+rVV10 by our DFT code.", "cubic_cell_side_angstrom": 12.16, "positions_angstrom": {"H": [[3.69, 11.51, 11.32], [4.73, 5.95, 5.39], [5.31, 3.91, 2.45], [3.21, 6.65, 4.56], [1.87, 1.49, 2.97], [6.68, 7.11, 5.22], [4.07, 11.96, 3.86], [0.46, 11.72, 3.9], [1.02, 5.82, 8.01], [6.53, 5.09, 4.0], [2.0, 4.83, 5.57], [0.98, 0.47, 11.21], [4.31, 6.56, 2.99], [5.39, 7.61, 9.93], [4.97, 9.41, 3.38], [6.23, 10.9, 4.14], [4.03, 6.91, 7.64], [1.33, 8.17, 8.2], [1.01, 1.22, 5.15], [3.72, 2.97, 3.97], [6.21, 9.76, 0.9], [5.4, 10.17, 9.98], [2.35, 9.17, 2.67], [2.7, 8.76, 5.13], [3.35, 11.45, 1.54], [4.44, 8.49, 1.56], [4.32, 4.83, 8.34], [2.06, 11.53, 5.01]], "N": [[10.89, 12.07, 1.95], [8.23, 8.82, 4.33], [8.57, 11.48, 3.24], [10.65, 1.32, 4.34], [10.76, 9.92, 3.7], [6.72, 7.41, 2.48], [5.2, 8.89, 4.23], [8.86, 9.08, 1.64]], "O": [[1.4, 2.98, 7.56], [1.12, 10.52, 9.96], [3.36, 10.97, 8.69], [1.67, 9.84, 0.32], [1.11, 10.55, 7.29], [3.22, 9.02, 10.48], [0.79, 8.07, 10.75], [1.46, 0.6, 8.56]], "Si": [[1.6, 4.79, 2.48], [4.6, 8.28, 7.5], [0.24, 7.34, 5.34], [5.9, 6.33, 10.51], [4.62, 5.76, 0.16], [9.42, 8.49, 10.5], [1.7, 9.37, 10.94], [5.08, 7.18, 1.89], [1.75, 11.18, 8.63], [9.09, 9.83, 3.21], [2.03, 2.54, 1.92], [6.77, 1.8, 4.14], [11.89, 10.97, 2.86], [10.43, 3.04, 3.97], [10.54, 7.04, 8.98], [8.66, 10.6, 9.77], [4.08, 1.25, 6.61], [8.21, 7.43, 1.58], [0.39, 7.14, 7.68], [11.48, 4.23, 2.19], [6.02, 0.9, 7.83], [1.34, 4.05, 11.0], [8.97, 3.02, 9.52], [6.84, 8.68, 7.83], [9.22, 8.11, 5.61], [10.19, 9.27, 0.44], [3.25, 2.64, 10.31], [11.38, 5.32, 10.57], [5.63, 2.47, 9.67], [6.87, 11.84, 3.19], [8.12, 11.89, 11.69], [6.34, 11.25, 0.95], [10.42, 6.22, 4.88], [8.48, 7.07, 7.59], [4.17, 9.68, 9.32], [0.46, 6.86, 11.84], [11.93, 2.71, 7.28], [11.75, 1.02, 11.28], [9.18, 4.71, 11.22], [1.93, 5.91, 4.53], [8.48, 2.61, 2.74], [9.72, 0.61, 3.04], [1.15, 9.45, 1.84], [5.73, 4.68, 8.85], [8.96, 11.59, 6.41], [4.2, 12.01, 0.45], [0.16, 2.79, 0.5], [8.04, 6.79, 11.41], [11.72, 11.05, 6.8], [2.29, 5.6, 0.35], [7.83, 3.36, 0.59], [10.2, 6.23, 2.49], [11.78, 0.97, 5.65], [11.14, 9.36, 5.32], [8.65, 3.38, 7.19], [7.19, 5.14, 7.11], [10.9, 1.76, 9.23], [3.52, 11.6, 5.21], [11.69, 7.81, 1.53], [10.39, 11.66, 0.32], [2.43, 1.88, 8.21], [5.5, 3.76, 0.98], [4.05, 9.31, 5.47], [10.21, 11.83, 8.42], [7.75, 1.43, 6.28], [3.82, 2.15, 0.42], [7.51, 1.87, 10.96], [6.69, 8.06, 4.09], [5.78, 4.91, 5.28], [10.54, 4.16, 6.03], [7.23, 10.95, 7.91], [4.82, 2.79, 4.97]]}}, "density": {"method": "It's an input.", "g_per_cm3": 2.12}, "pressure": {"method": "The static pressure at that density, in r²SCAN+rVV10 by our DFT code.", "known_error": "It was within 1.5 GPa of VASP's in 19 films. It depends on the quench, and isn't a prediction of a deposited film's stress.", "gpa": 0.6}, "thermal_conductivity": {"method": "Calculated by the harmonic theory of Allen and Feldman, in r²SCAN+rVV10 without spin, by our plane-wave PAW DFT code. That relaxed the cell's atoms again at its volume, to 0.003 eV/Å, and found its force constants by perturbation theory, at 500 eV and the k-point (¼, ¼, ¼). They were interpolated to 4×4×4 wavevectors, with the long-ranged forces of the Born charges. A mode's diffusivity sums its couplings to the others by the heat flux, and we gave that sum's delta function a Gaussian's standard deviation of 1.2 meV, which is four spacings of the lower half of the modes. The modes have Bose–Einstein statistics, and the structure is frozen at every temperature. Anharmonicity, the long free paths of sound waves, any electrons' heat and a film's interfaces are left out.", "known_error": "It failed its check, and can read far too low. For 17 films of silicon nitride, silicon and carbon at room temperature, it gave a median 0.7 of the measured value, and 0.4 to 1.0 for eight in ten. It told them apart no better than one constant does. Hydrogenated silicon came out at a third of the measured value, and a bulk diamond-like carbon at under a tenth. Three carbon films read 0.8 to 1.5 at room temperature, and 0.4 to 0.9 at 100 K.", "at_300_k_w_per_m_k": 0.573, "along_x_y_and_z_at_300_k_w_per_m_k": [0.533, 0.573, 0.614], "by_temperature_w_per_m_k": {"100 K": 0.338, "150 K": 0.443, "200 K": 0.507, "250 K": 0.547, "300 K": 0.573, "400 K": 0.603, "500 K": 0.619, "600 K": 0.628}}, "dielectric_response": {"method": "Perturbation theory in r²SCAN+rVV10 by our DFT code, on a shifted 2×2×2 mesh, with the ions' part from the harmonic modes at Γ. One soft mode can dominate that part in a cell.", "known_error": "These weren't checked against measurements, and defect levels in a quenched cell's gap can inflate them. In 16 cells the electronic constant was a median 7% above that of a method in VASP, and the static one 11%.", "electronic_dielectric_constant": 9.52, "static_dielectric_constant": 11.4, "mean_born_charges_e": {"H": -0.52, "N": -2.97, "O": -2.37, "Si": 0.8}}, "notes_on_the_results": {"caution": ["Some or all of this glass's cells have partly unmixed, into domains about as wide as a cell. So the values can depend on the cell's size, and needn't be a uniform glass's."]}, "run_times": ["r²SCAN+rVV10 relaxation, perturbation theory with a field and Allen–Feldman sums in our DFT code (116 atoms): 1,603 s on 16 vCPUs (AMD EPYC)."]}